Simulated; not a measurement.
{"formula": "Pb2OsO5(OH)", "space_group": "Cm", "property": "altermagnetism and spin splitting", "method": {"name": "r²SCAN", "program": "dft", "known_error": "Its classing of a given order agreed with a second analysis for all 137 antiferromagnets in our tests, so it is as sure as the calculated order and structure."}, "notes": ["The values leave out spin–orbit coupling.", "The remaining notes are on the crystal's structure and ground state.", "With spin–orbit coupling a gap in r²SCAN is usually too narrow, so it needn't be nearer the real one than the gap without.", "r²SCAN can choose the wrong magnetic order, or give one to a crystal that really has none."], "caution": "The crystal's structure or ground state is in some doubt; see the notes after the results.", "structure": {"cell": {"a": 7.567, "b": 9.191, "c": 5.213, "beta": 130.7}, "sites": [["Pb", "4b", 0, 0.2042, 0], ["Os", "2a", 0.4647, 0, 0.3871], ["O", "2a", 0.1391, 0, 0.8646], ["O", "2a", 0.2169, 0, 0.3913], ["O", "2a", 0.5686, 0, 0.1719], ["O", "2a", 0.7337, 0, 0.8253], ["O", "4b", 0.4473, 0.2067, 0.3936], ["H", "2a", 0.1585, 0, 0.6968]], "relaxed_in": "r²SCAN", "starting_structure": "a calculated one from the Alexandria database"}, "values": {"is_altermagnet": false, "largest_spin_moment_within_a_sphere_μB": 0.28}, "ground_state": {"method": "r²SCAN", "program": "dft", "energy_above_hull_meV_per_atom": 0, "magnetic_order": "antiferromagnetic"}, "notes_on_the_results": {"notes": ["In the calculated order, spins are opposed in all of the Os–Os pairs at 5.21 Å and in all at 5.74 Å. The real crystal's pattern can be another.", "It isn't an altermagnet, since a translation takes one spin's atoms to the other's, which makes the two spins' bands the same at every k-point. None of the orders that were searched is one.", "The remaining notes are on the crystal's structure and ground state.", "In r²SCAN, a gap as narrow as this crystal's is often half the real one, or less."]}}